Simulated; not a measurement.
{"fragment": "Al(iPr-amd)(CH3)2", "formula": "AlC10H23N2", "abbreviations": {"iPr-amd": "N,N'-diisopropylacetamidinate, C8H17N2"}, "face": "NiAl(100)", "about": "Part of a network of reactions for the thermal atomic layer deposition of NiAl on itself. The slab was cut from the crystal at rev-vdW-DF2's lattice (a = 2.881 Å), and is 8.6 Å thick, with its lowest 57% of atoms held and Al outermost. In rev-vdW-DF2 its surface energy is 26% above that of the lowest face that was tried, (110), at chemical potentials midway between those of the film's equilibria with its two neighbouring solids. In rev-vdW-DF2's tests of this slab with Cl, CO and an adatom, a finer k-mesh than the energies' moved an energy of adsorption by up to 0.02 eV (1.4%), a wider cell (where the site was the same) by 0.007 eV (0.4%), and more held layers by 0.03 eV (1.9%), where the percentages are of those energies' mean size.", "method": "Plane-wave PAW DFT. rev-vdW-DF2 made the structures and vibrations, from starts that learned potentials proposed, and r²SCAN+rVV10, optB88-vdW and RPBE are single points on those structures. optB88-vdW is close kin to rev-vdW-DF2, so their agreement shows little, and RPBE has no dispersion, so it binds large fragments too weakly. A star marks what is adsorbed. Each fragment is alone in its cell on a clean face, where a film that grows is crowded and rough. Energies are electronic, with no zero-point energy unless they say so. The slab is Al72Ni54, with its lowest 72 atoms held, in a cell of 1.49 nm² by 27.5 Å, with a dipole correction. Its k-mesh is 2×2 shifted for structures and 3×3 shifted for energies, which are extrapolated from a Gaussian smearing of 0.2 eV. Each energy had a search for lower electronic states. rev-vdW-DF2's also tested for a magnet, and the other methods have spin only where it found one. Free molecules and solids were relaxed in rev-vdW-DF2 too, in cells and meshes of their own, and each method has one cutoff for them and the slab. Atoms count as bonded within 1.22 times the sum of their covalent radii plus 0.1 Å, and hollows of different stacking aren't told apart. Wavenumbers are with the slab held still, so by the reduced mass the stretch of a bond to one of its atoms is too low, by up to about half where that atom is much the lighter.", "search": "The learned potential PET-MAD relaxed 112 starts, which were made by docking it at random sites. It then tried 96 changes to the lowest. Another learned potential relaxed 144 more starts. DFT relaxed 5 of the proposed structures. Its state came from none of those searches' starts, but from a second search or a saddle's descent.", "known_errors": ["Against 9 binding energies of H, O and small molecules on Ru, Rh and Ir, derived from measurements, the mean absolute error was 0.33 eV (29% of the mean size) in rev-vdW-DF2, 0.49 (43%) in r²SCAN+rVV10, 0.33 (29%) in optB88-vdW and 0.29 (25%) in RPBE. In rev-vdW-DF2, all of them were too strong. RPBE's error is mostly that of NH₃ and two alkanes, which it binds too weakly or not at all. In rev-vdW-DF2, 7 differences between them of over 0.2 eV (0.61 on average) were 25% off, and 100% had the right sign. So rev-vdW-DF2 missed our pass mark (0.2 eV and 25%, with differences under 50% off and 85% right in sign). Trends between faces are barely tested. No measured case had a halogen, a precursor or a large ligand, or was on Mo or a compound.", "In all 26 whole reactions that were checked against tabulated enthalpies (of metal halides, carbonyls and RuO₄), all four methods put the way from the gaseous precursor to the film too far uphill, by a mean 1.6 to 1.9 eV a molecule (47% to 57% of the mean size). Their spread doesn't show this error, and how it's shared among the steps is unknown.", "A random 75 early fragments were searched again, about three times as hard and from another seed. In rev-vdW-DF2 that found a state over 0.1 eV lower (3% of a mean formation energy) in 6 of them, by at most 0.8 eV. The larger ones among them had had about 50 to 65 starts on PET-MAD, where later ones have 112."], "first_starts_that_became_something_else_on_PET-MAD": {"Al(iPr-amd)(CH3)* + CH3*": 33, "Al(iPr-amd)* + 2 CH3*": 1}, "adsorption_energy_eV": {"reaction": "Al(iPr-amd)(CH3)2(g) → Al(iPr-amd)(CH3)2*", "rev-vdW-DF2": -2.25, "r²SCAN+rVV10": -2.52, "optB88-vdW": -2.34, "RPBE": 0.32, "range": "2.84 eV, 153% of their mean size (0.27 eV without RPBE)", "signs": "differ, but only by RPBE's"}, "formation_energy_eV": {"reaction": "Al(solid) + 10 CH4(g) + 2 NH3(g) → Al(iPr-amd)(CH3)2* + 11.5 H2(g)", "rev-vdW-DF2": 4.42, "r²SCAN+rVV10": 5.12, "optB88-vdW": 4.02, "RPBE": 8.92, "range": "4.90 eV, 87% of their mean size (1.10 eV without RPBE)", "signs": "agree"}, "desorption": {"about": "Whole, by detailed balance with an ideal gas, assuming that every collision sticks with no barrier, on 15 sites a nm². It may react sooner. The adsorbate's atoms vibrate harmonically on a rigid slab, with imaginary modes and those under 50 cm⁻¹ raised to that, which understates the entropy of what is loosely bound.", "°C": [200, 300, 400], "rev-vdW-DF2_zero_point_change_on_adsorbing_eV": -0.01, "free_energy_of_adsorption_at_10_Pa_eV": {"rev-vdW-DF2": [-0.52, -0.16, 0.2], "r²SCAN+rVV10": [-0.8, -0.43, -0.07], "optB88-vdW": [-0.61, -0.24, 0.12]}, "log10_rate_constant_per_s": {"rev-vdW-DF2": [-1.8, 2.3, 5.2], "r²SCAN+rVV10": [-4.7, -0.1, 3.2], "optB88-vdW": [-2.7, 1.6, 4.6], "range": [2.9, 2.4, 2.0]}, "unbound_at_this_structure_or_too_weakly_bound_for_a_rate_in": ["RPBE"]}, "in_rev-vdW-DF2": {"bonded": "Al to 2 Al; C to 1 Al (×2); N to 2 Al; N to 1 Al", "bonds_to_the_slab_Å": {"Al1–Al(s)": [2.64, 2.83], "C6–Al(s)": [2.17], "C14–Al(s)": [2.12], "N15–Al(s)": [2.01, 2.15], "N26–Al(s)": [2.06]}, "own_bonds_Å": {"Al1–C2": 1.99, "Al1–C6": 2.18, "C10–C14": 1.54, "C14–N15": 1.54, "N15–C16": 1.53, "C16–C18": 1.53, "C16–C22": 1.53, "Al1–N26": 2.04, "C14–N26": 1.54, "N26–C27": 1.52, "C27–C29": 1.53, "C27–C33": 1.53}, "bader_charge_e": "not given, as its basins were doubtful", "work_function_eV": {"clean": 4.24, "with_it": 3.48}, "largest_move_of_a_slab_atom_Å": 0.25, "wavenumbers_cm-1": "72 76 81 86 98 117 137 144 152 171 174 182 188 201 204 210 222 239 249 263 272 280 288 316 336 346 358 385 395 409 433 445 500 518 557 587 613 637 664 669 677 716 743 816 835 885 897 899 903 917 931 1012 1041 1046 1087 1096 1109 1116 1142 1153 1186 1197 1292 1309 1320 1333 1336 1341 1359 1359 1373 1375 1376 1396 1408 1409 1410 1418 1426 1427 1431 1436 1439 1449 1453 2867 2890 2892 2897 2909 2921 2932 2951 2953 2960 2971 2980 2982 2983 2984 2988 2990 3003 3012 3014 3021 3041 3064", "poses_and_their_eV_above_it_on_the_structures_mesh": [["Al to 2 Al; C to 1 Al (×2); N to 2 Al; N to 1 Al", 0.0], ["Al to 1 Al; C to 1 Al (×2); N to 1 Al (×2)", 0.37], ["Al to 1 Al; C to 1 Al (×2); N to 1 Al (×2)", 0.47], ["Al to 2 Al; C to 1 Al; N to 1 Al (×2)", 0.77]], "structure_Å": "Al1 0.00 0.00 2.19; C2 0.08 0.90 3.97; H3 -0.63 0.50 4.70; H4 1.08 0.90 4.44; H5 -0.19 1.96 3.79; C6 -2.16 -0.34 2.21; H7 -1.82 -0.91 3.09; H8 -2.46 0.66 2.56; H9 -3.08 -0.88 1.94; C10 2.97 -0.70 2.75; H11 2.45 0.26 2.82; H12 3.10 -1.08 3.77; H13 3.98 -0.46 2.37; C14 2.28 -1.62 1.74; N15 3.08 -2.92 1.55; C16 3.63 -3.48 2.86; H17 3.04 -3.02 3.66; C18 3.44 -5.00 3.00; H19 4.16 -5.55 2.37; H20 2.42 -5.33 2.73; H21 3.63 -5.30 4.04; C22 5.09 -3.13 3.11; H23 5.37 -3.42 4.14; H24 5.76 -3.68 2.42; H25 5.30 -2.06 2.99; N26 0.78 -1.87 2.00; C27 0.49 -2.88 3.10; H28 1.23 -3.68 2.96; C29 -0.87 -3.56 2.99; H30 -1.72 -2.86 2.98; H31 -1.00 -4.24 3.84; H32 -0.93 -4.18 2.08; C33 0.63 -2.33 4.53; H34 0.67 -3.18 5.23; H35 -0.24 -1.72 4.81; H36 1.53 -1.73 4.69; Al(s) -1.82 -0.39 0.07; Al(s) 0.28 1.55 0.08; Al(s) 2.27 -0.50 -0.06; Al(s) 4.27 -2.49 -0.01; Al(s) 2.32 -4.29 0.08; Al(s) 0.24 -2.40 0.08"}, "doubts": ["Some of these results are doubtful; see the notes after them."], "notes_on_the_results": {"doubts": ["In DFT 1 of its 5 starts didn't stay whole, and the lowest of those became Al(CH3)2* + iPr-amd*, so this minimum may be a high and short-lived one, whose energy is no guide to how strongly the face binds it."]}, "run_times": ["a search for a fragment's poses with the learned potential PET-MAD (162 atoms): 2,439 s on 16 vCPUs (Intel Xeon).", "relaxations with a learned potential, and not DFT (162 atoms): 37 s on one shared H100.", "rev-vdW-DF2 relaxation of a slab, 6 runs (126 to 162 atoms): 69 to 1,079 s each on 16 vCPUs (AMD EPYC, Intel Xeon).", "rev-vdW-DF2 single point on a slab, with a search for lower electronic states, 3 runs (126 to 162 atoms): 41 to 739 s each on 16 vCPUs (AMD EPYC).", "r²SCAN+rVV10 single point on a slab, with a search for lower electronic states, 2 runs (126 to 162 atoms): 311 to 408 s each on 16 vCPUs (Intel Xeon).", "optB88-vdW single point on a slab, with a search for lower electronic states, 2 runs (126 to 162 atoms): 107 to 259 s each on 16 vCPUs (AMD EPYC, Intel Xeon).", "RPBE single point on a slab, with a search for lower electronic states, 2 runs (126 to 162 atoms): 104 to 196 s each on 16 vCPUs (Intel Xeon).", "rev-vdW-DF2 force constants of an adsorbate by finite differences in the DFT code, 6 runs (162 atoms): 830 to 3,227 s each on 16 vCPUs (AMD EPYC, Intel Xeon)."]}